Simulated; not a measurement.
{"formula": "VW5Cr4", "space_group": "P4/mmm", "property": "Bader charges", "method": {"name": "r²SCAN, with Bader's analysis of the density", "program": "our DFT code", "known_error": "In our tests on over 100 crystals, our DFT code's and VASP's mean charges of an element differed by 0.01 e in the median, and by about 0.3 e at most, in perchlorates, where our DFT code's match a calculation with all the electrons."}, "notes": ["Sites are numbered by element in the order of the structure's list, and are given only where an element's atoms differ by 0.05 e or more.", "A Bader charge is not an oxidation state: in a salt it's usually smaller, and in an alloy it also counts how the atoms share the space.", "Our own script averages the atoms' charges, and gives any maximum of the density on a bond between two like atoms of a non-metal or metalloid to those atoms.", "Electrons between the atoms, as in an electride, count as an atom's unless the density has a maximum there.", "The values leave out spin–orbit coupling.", "The remaining notes are on the crystal's structure and ground state.", "r²SCAN puts the magnetic metals Cr, Fe and Co too low in energy beside many of their compounds, so one that has been made can seem unstable, most of all where that element is among its competing phases."], "values": {"mean_charges_e": {"V": 0.76, "W": -0.35, "Cr": 0.24}, "charges_of_unlike_sites_e": {"W1": -0.24, "W2": -0.49, "W3": -0.25}, "mean_basin_volumes_Å3": {"V": 9.9, "W": 17.0, "Cr": 10.8}}, "structure": {"cell": {"a": 3.019, "c": 15.146}, "sites": [["V", "1a", 0, 0, 0], ["W", "1d", 0.5, 0.5, 0.5], ["W", "2h", 0.5, 0.5, 0.1031], ["W", "2h", 0.5, 0.5, 0.3016], ["Cr", "2g", 0, 0, 0.2018], ["Cr", "2g", 0, 0, 0.4006]], "relaxed_in": "r²SCAN", "starting_structure": "a calculated one from the Alexandria database"}, "ground_state": {"method": "r²SCAN", "program": "our DFT code", "energy_above_hull_meV_per_atom": 136, "magnetic_order": "none"}, "run_times": {"this_property": ["Our DFT code, r²SCAN single point with Bader charges (10 atoms, 676 k-points): 40 s on 4 vCPUs (AMD EPYC)."]}}